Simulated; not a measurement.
{"formula": "Cu2MoO5", "space_group": "C2/m", "property": "surface energy and band edges", "of": {"face": "(1 1 -1)", "terminations": ["half a plane of CuO2, with O at 0.32 Å beneath it as cut", "half a plane of CuO2, with O at 0.33 Å beneath it as cut"]}, "method": {"name": "r²SCAN on a slab", "program": "dft"}, "notes": ["Those differ slightly, which adds to the error of any difference between the runs, and can by itself fail a check.", "The cut leaves half of one plane on each side, and a face that ends in a whole plane can have very different values.", "The cut breaks 16.2 Cu–O (1.95 to 2.44 Å) bonds per nm², for the two new faces together.", "The slab's two sides differ, so its energy and stress are their means, and any pair of numbers is in the order of the terminations.", "The slab is bare and stoichiometric. A learned potential (PET-OMat) chose its cut and starting positions, from which r²SCAN relaxed it, with its middle held.", "The remaining notes are on the crystal's structure and ground state.", "r²SCAN can choose the wrong magnetic order, or give one to a crystal that really has none."], "caution": "Some of these results are doubtful; see the notes after them.", "values": {"mean_surface_energy_J_per_m2": null, "ionisation_energy_eV": null, "electron_affinity_eV": null}, "structure": {"cell": {"a": 9.504, "b": 6.497, "c": 8.074, "beta": 121.23}, "sites": [["Cu", "4e", 0.25, 0.25, 0], ["Cu", "4i", 0.0578, 0, 0.1992], ["Mo", "4i", 0.4089, 0, 0.69], ["O", "4i", 0.1548, 0, 0.0345], ["O", "4i", 0.2584, 0, 0.4409], ["O", "4i", 0.319, 0, 0.8304], ["O", "8j", 0.0361, 0.2748, 0.7523]], "relaxed_in": "r²SCAN", "starting_structure": "a calculated one from the Open Quantum Materials Database", "slab": {"atoms": 160, "thickness_A": 24.6, "surface_cell": {"a": 8.71, "b": 10.36, "gamma": 73.7}}}, "ground_state": {"method": "r²SCAN", "program": "dft", "energy_above_hull_meV_per_atom": 31, "magnetic_order": "antiferromagnetic"}, "notes_on_the_results": {"notes": ["The slab, or the cell that it's set against, may not have kept the crystal's state of spins and orbitals, since the slab has under a quarter of that cell's gap. So its figures are unreliable, and none is given as a value.", "The remaining notes are on the crystal's structure and ground state.", "In its magnetic order, a distortion shifts atoms by up to 0.02 Å, which is averaged out in the structure that is given.", "Without a U, the gap in r²SCAN of a compound with moments on an open d shell can be several times too narrow."], "on_the_method": {"known_error": "None applies, since it gives no value."}}, "run_times": {"this_property": ["The learned potential PET-OMat, first guess at the structure, which DFT may not use (32 atoms): 15 s on 4 vCPUs (AMD EPYC).", "The learned potential PET-OMat, screening and relaxations of candidate slabs, 4 runs: from 2.2 min (at most 96 atoms, 1 face) to 13 min (at most 195 atoms, 6 faces) on 16 vCPUs (AMD EPYC), summing to 32 min.", "r²SCAN relaxation in a fixed cell, 6 runs (spin-polarised, cell with vacuum): from 82 s (64 atoms, 6 k-points, 7 steps) to 14 min (160 atoms, 9 k-points, 7 steps) on 16 vCPUs (AMD EPYC), summing to 33 min.", "r²SCAN single point, 15 runs (spin-polarised): from 18 s (32 atoms, 30 k-points) to 9.8 min (160 atoms, 12 k-points, cell with vacuum) on 16 vCPUs (AMD EPYC), summing to 41 min.", "r²SCAN single point, 2 runs (160 atoms, 42 k-points, spin-polarised, cell with vacuum): 36 to 37 min each on 32 vCPUs (Intel Xeon).", "r²SCAN single point with band energies, 4 runs (spin-polarised): from 18 s (32 atoms, 24 k-points, bands at 1 k-point) to 16 min (160 atoms, 12 k-points, bands at 17 k-points, cell with vacuum) on 16 vCPUs (AMD EPYC), summing to 31 min.", "HSE06 single point with band energies (32 atoms, 24 k-points, bands at 3 k-points, spin-polarised): 77 s on 32 vCPUs (AMD EPYC).", "HSE06 single point (64 atoms, 6 k-points, spin-polarised, cell with vacuum): 69 min on 32 vCPUs (AMD EPYC).", "HSE06 single point, with its SCF unconverged (96 atoms, 4 k-points, spin-polarised, cell with vacuum): 41 min on 32 vCPUs (Intel Xeon).", "HSE06 single point, out of memory (96 atoms, 4 k-points, spin-polarised, cell with vacuum): 65 s on 16 vCPUs (AMD EPYC).", "r²SCAN single point, with its SCF unconverged (160 atoms, 6 k-points, spin-polarised, cell with vacuum): 83 min on 16 vCPUs (AMD EPYC).", "r²SCAN single point (160 atoms, 6 k-points, spin-polarised, cell with vacuum): 3.0 h on 32 vCPUs (Intel Xeon).", "HSE06 single point, unfinished (64 atoms, 6 k-points, spin-polarised, cell with vacuum): 6.0 h on 16 vCPUs (AMD EPYC).", "Together these used 349 vCPU-hours.", "These runs were for 4 cuts of its faces together."]}}